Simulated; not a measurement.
{"formula": "Lu5NiPb3", "space_group": "P6_3/mcm", "property": "plasma frequency and Fermi velocity", "method": {"name": "r²SCAN", "program": "The DFT code and BoltzTraP2 26.3.1", "known_error": "In our tests on 28 metals, its plasma frequencies missed the measured ones by 13% in the median and were mostly too high, most of all in the magnets Fe and FeSn, at 1.7 and 2.6 times the measured."}, "notes": ["BoltzTraP2 interpolated the bands from 720 irreducible k-points. The sums over the Fermi surface are at 300 K, without spin–orbit coupling. The plasma frequency is Drude's, unscreened. All electrons are taken to have one mean free path λ, which isn't calculated. Correlations that make electrons heavier are left out."], "values": {"plasma_frequency_eV": 2.61, "rms_fermi_velocity_1e5_m_per_s": 3.03, "resistivity_times_mean_free_path_1e-16_ohm_m2": 24.3, "lowest_plasma_frequency_eV": 2.11, "highest_plasma_frequency_eV": 3.4, "resistivity_times_mean_free_path_along_best_axis_1e-16_ohm_m2": 16.3, "resistivity_times_mean_free_path_along_worst_axis_1e-16_ohm_m2": 32.1}, "structure": {"cell": {"a": 8.919, "c": 6.533}, "sites": [["Lu", "4d", "1/3", "2/3", 0], ["Lu", "6g", 0.2364, 0, 0.25], ["Ni", "2b", 0, 0, 0], ["Pb", "6g", 0.6001, 0, 0.25]], "relaxed_in": "r²SCAN", "starting_structure": "a calculated one from the Materials Project"}, "ground_state": {"method": "r²SCAN", "program": "dft", "energy_above_hull_meV_per_atom": 12, "magnetic_order": "none"}, "notes_on_the_results": {"notes": ["The plasma frequency is 2.11 eV in the ab plane and 3.40 along c, with a root mean square of 2.61. On their own k-mesh, these sums have 0.71 states per eV and atom at the Fermi level.", "The resistivity times λ is 32.1 × 10⁻¹⁶ Ω m² in the ab plane and 16.3 along c, with a harmonic mean of 24.3."]}, "run_times": {"this_property": ["r²SCAN single point with band energies, 10 runs (18 atoms, 150 k-points): from 22 s (bands at 60 k-points) to 85 s (bands at 297 k-points) on 16 vCPUs, summing to 9.5 min.", "BoltzTraP2, band interpolation and Boltzmann transport, 5 runs (18 atoms, 10 bands): from 3 s (24 irreducible k-points) to 7 s (720 irreducible k-points) on 4 vCPUs (AMD EPYC), summing to 20 s.", "Together these used 2.5 vCPU-hours."]}}